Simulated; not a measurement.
{"formula": "Na2NiVF7", "space_group": "Imma", "property": "band gap and magnetic moments under pressure", "method": {"name": "r²SCAN+U (U = 2.4 eV on Ni and 1 eV on V), from cells of slightly less and more volume with the shape and atoms relaxed, at 0 K", "program": "dft", "known_error": "In our tests of r²SCAN on nine mostly stiff crystals without moments, the gap's dE/d ln V was on average 1.0 eV from the measured one and its dE/dP 7 meV per GPa, though a soft crystal's error per GPa can be many times that, and those tests say nothing of a magnet's slopes."}, "notes": ["The remaining notes are on the crystal's structure and ground state.", "In our tests on five chlorides and bromides, the gap in r²SCAN with a U was up to 1.5 eV too narrow. We have tested no fluoride, whose gap may be several eV too narrow.", "r²SCAN+U can choose the wrong magnetic order, or give one to a crystal that really has none."], "caution": "Some of these results are doubtful; see the notes after them.", "structure": {"cell": {"a": 7.221, "b": 10.253, "c": 7.434}, "sites": [["Na", "4a", 0, 0, 0], ["Na", "4c", 0.25, 0.25, 0.25], ["Ni", "4d", 0.25, 0.25, 0.75], ["V", "4b", 0, 0, 0.5], ["F", "4e", 0, 0.25, 0.8518], ["F", "8h", 0, 0.0913, 0.2691], ["F", "16j", 0.2014, 0.1167, 0.5608]], "relaxed_in": "r²SCAN+U (U = 2.4 eV on Ni and 1 eV on V)", "starting_structure": "a calculated one from the Materials Project"}, "values": {"gap_slope_with_pressure_meV_per_GPa": -9.4, "gap_slope_with_log_volume_eV": 0.61, "least_direct_gap_slope_with_log_volume_eV": 0.61, "log_moment_slope_with_log_volume": 0.02, "hydrostatic_bulk_modulus_GPa": 65.0}, "ground_state": {"method": "r²SCAN+U", "program": "dft", "energy_above_hull_meV_per_atom": 7, "band_gap_eV": 1.8, "magnetic_order": "ferrimagnetic"}, "notes_on_the_results": {"notes": ["With 2% less and more volume (steps of 0.02 in ln V), and the shape and atoms relaxed, in the same magnetic order, the pressure changes by +1.36 and −1.24 GPa, which is a bulk modulus of 65.0 GPa. Each 1% of volume changes a by 0.29%, b by 0.29% and c by 0.42%.", "The r²SCAN+U gap changes by −13 meV when squeezed and by +12 meV when stretched, so dE/d ln V is 0.61 eV and dE/dP is −9.4 meV per GPa.", "The gap stays direct, so the least direct gap has nearly the same slope.", "The integral of the spin density's size, which is 0.36 μB per atom, changes by −0.03% when squeezed and by +0.03% when stretched, so d ln m/d ln V is 0.02.", "A slope of under 1 eV in the volume is within the method's error, so even its sign is unsure."]}, "run_times": {"this_property": ["r²SCAN+U relaxation in a fixed cell, 6 runs (22 atoms, 5×5×5 k-mesh, spin-polarised): from 24 s (1 step) to 44 s (4 steps) on 16 vCPUs (AMD EPYC), summing to 3.3 min.", "r²SCAN+U single point with band energies, 3 runs (22 atoms, 5×5×5 k-mesh, spin-polarised): from 15 s (bands at 20 k-points) to 18 s (bands at 21 k-points) on 16 vCPUs, summing to 49 s.", "Together these used 66 vCPU-minutes."]}}